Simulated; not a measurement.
{"formula": "YbPdAs", "space_group": "P-62m", "property": "magnetic moments under pressure", "method": {"name": "r²SCAN, from cells of slightly less and more volume with the shape and atoms relaxed, at 0 K", "program": "dft", "known_error": "In our tests of r²SCAN on three strongly magnetic metals, the net moment's fall with pressure was within 12% of the measured one in two of them, but three times too small in YFe₂, and in 29 crystals whose d ln m/d ln V was 1 or more, another meta-GGA found no magnetic order in half, and typically differed by a factor of two in the rest."}, "notes": ["The values leave out spin–orbit coupling.", "The remaining notes are on the crystal's structure and ground state.", "r²SCAN binds trivalent Yb too weakly, by about 0.6 eV for each Yb atom beyond its usual error, and divalent YbCl₂ by 0.4, in our tests against measurement. It also puts Yb's filled 4f levels too high, which narrows the gap of a compound of divalent Yb or closes it."], "caution": "Some of these results are doubtful; see the notes after them.", "structure": {"cell": {"a": 6.983, "c": 4.053}, "sites": [["Yb", "3f", 0.413, 0, 0], ["Pd", "3g", 0.7515, 0, 0.5], ["As", "1a", 0, 0, 0], ["As", "2d", "1/3", "2/3", 0.5]], "relaxed_in": "r²SCAN", "starting_structure": "a calculated one from the Materials Project"}, "values": {"log_moment_slope_with_log_volume": null, "hydrostatic_bulk_modulus_GPa": null}, "ground_state": {"method": "r²SCAN", "program": "dft", "energy_above_hull_meV_per_atom": 0, "magnetic_order": "ferromagnetic", "kind_of_order_is_decided_in_this_method": false}, "notes_on_the_results": {"notes": ["Under pressure the cell's shape doesn't follow smoothly, so the numbers that follow may be far off, and don't count as results. With 2% less and more volume (steps of 0.02 in ln V), and the shape and atoms relaxed, in the same magnetic order, the pressure changes by +2.05 and −1.94 GPa, which is a bulk modulus of 99.7 GPa. Each 1% of volume changes a by 0.36% and c by 0.29%. The integral of the spin density's size, which is 0.14 μB per atom, changes by −16.79% when squeezed and by −0.58% when stretched. Those make no single slope, as where the spin state changes. The squeezed side alone gives a d ln m/d ln V of 8.39 and the stretched side −0.29, and neither counts as a result.", "Its elastic constants didn't settle whether the structure is mechanically stable, and these results are for it with its symmetry kept.", "The remaining notes are on the crystal's structure and ground state.", "The magnetic order is undecided, since the lowest states are too close to rank with confidence. DFT often gives a metal weak moments that the real one lacks, so this one's may not be real.", "Spin–orbit coupling takes the ground state's density of states at the Fermi level from 1.82 to 2.30 per eV per atom. So large a change may come from a sharp peak, and is then unreliable."]}, "run_times": {"this_property": ["r²SCAN relaxation in a fixed cell, 7 runs (9 atoms, 588 k-points, spin-polarised): from 93 s (1 step) to 4.2 min (3 steps) on 16 vCPUs (AMD EPYC), summing to 20 min."]}}